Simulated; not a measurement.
{"formula": "Ba6AuP", "space_group": "P-31c", "property": "electric field gradients and quadrupole couplings", "method": {"name": "r²SCAN", "program": "dft", "known_error": "These runs use the DFT code's usual PAW data, as the ground state did."}, "notes": ["The gradients are for atoms at rest. Vzz is the tensor's principal value of largest size. A coupling is the size of eQVzz/h, for the isotope's tabulated quadrupole moment Q (Stone, IAEA, INDC(NDS)-0833, 2021).", "Spin–orbit coupling is left out, which can move the gradients at and beside Au. In our tests it moved some heavy elements' by next to nothing, and Bi's in Bi₂Se₃ by over half.", "The gradients are those of the magnetic state, whose order, uneven filling of the orbitals or slight distortion can give a site a gradient or an asymmetry that the structure's symmetry forbids. Where it makes a site's atoms differ, the largest is given. An NQR line leaves out the hyperfine field of that order, which would split it.", "The remaining notes are on the crystal's structure and ground state.", "r²SCAN can give a metal moments that are too large, or that the real one lacks, and can choose the wrong order."], "caution": "Some of these results are doubtful; see the notes after them.", "structure": {"cell": {"a": 8.005, "c": 15.366}, "sites": [["Ba", "12i", 0.0046, 0.3229, 0.1237], ["Au", "2c", "1/3", "2/3", 0.25], ["P", "2b", 0, 0, 0]], "relaxed_in": "r²SCAN", "starting_structure": "a calculated one from the Alexandria database"}, "values": {"sites": {"Ba": {"Vzz_1e21_V_per_m2": -15.1, "asymmetry": 0.2, "isotope": "137Ba", "quadrupole_coupling_size_MHz": 86.3, "highest_NQR_line_MHz": 43.5}, "Au": {"Vzz_1e21_V_per_m2": -1.33, "asymmetry": 0.0, "Vzz_axis": "along c", "isotope": "197Au", "quadrupole_coupling_size_MHz": 17.6, "highest_NQR_line_MHz": 8.78}, "P": {"Vzz_1e21_V_per_m2": -0.61, "asymmetry": 0.0}}}, "ground_state": {"method": "r²SCAN", "program": "dft", "energy_above_hull_meV_per_atom": null, "magnetic_order": "ferromagnetic", "kind_of_order_is_decided_in_this_method": false}, "notes_on_the_results": {"notes": ["By Löwdin's projections in the DFT code, Au's d orbitals hold 9.69 electrons, and dxy + dx²−y² − (dxz + dyz)/2 − dz² is 0.00, with z along the axis of Vzz. These counts move charge from anions to cations, so they compare only between sites with like neighbours, and to about 0.03 electron. A positive imbalance makes Vzz more positive, but uneven p orbitals, which aren't counted, often outweigh it.", "The gradient at Au is less sure than the known error says. Those of linear gold(I) were 11 to 38% too small, and those of square-planar gold(III) up to 1.9 mm/s off, most of all where the measured one is near zero.", "At Ba and P, a coarser mesh of k-points may change the gradient by up to a quarter, or by 0.04 × 10²¹ V/m² where it is small.", "The remaining notes are on the crystal's structure and ground state.", "The magnetic order is undecided, since no order with opposed spins was tried.", "We don't give the energy above the hull, which is in doubt."]}, "run_times": {"this_property": ["r²SCAN single point with electric field gradients (16 atoms, 320 k-points, spin-polarised): 2.4 min on 16 vCPUs (Intel Xeon).", "r²SCAN single point with electric field gradients on a coarser k-mesh as a check (16 atoms, 144 k-points, spin-polarised): 4.4 min on 4 vCPUs (Intel Xeon).", "r²SCAN single point (16 atoms, 144 k-points, spin-polarised): 9.0 min on 16 vCPUs (AMD EPYC).", "Together these used 3.3 vCPU-hours."]}}